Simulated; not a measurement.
{"formula": "Ag5In2Ga2", "space_group": "C2/m", "property": "relaxed structure and formation energy", "method": {"name": "r²SCAN", "program": "dft", "known_error": "On alloys and other crystals with few anions or none in our tests, it missed measured formation enthalpies by 0.05 eV per atom and volumes by 1.5% on average. Its competing phases and elements may have used any of our builds. Put on one zero, their energies agreed within 0.13 meV per atom in nine of ten, but about one magnetic run in fifty ended in another state."}, "notes": ["A learned potential took the relaxation's first steps, and DFT finished it. No distortion of lower symmetry was looked for, except any that an order of spins or orbitals brings, so the crystal may be unstable against one.", "The hull is built from a list of measured and predicted phases of these elements, in the same method. Most of those were relaxed by a learned potential and then loosely by DFT, which in a few left the potential's cell as it was.", "In our tests the cohesive energies of 22 transition metals missed by 0.4 eV per atom on average, and a compound carries its elements' errors in proportion.", "The states at the Fermi level are averaged over about 0.1 eV.", "A label such as Ag1 counts that element's sites, in the structure's order.", "The formation energy is relative to fcc Ag, tetragonal In and α-Ga.", "Our list of phases has no other structure of this formula, so none was compared."], "structure": {"cell": {"a": 14.322, "b": 4.838, "c": 4.991, "beta": 94.7}, "sites": [["Ag", "2a", 0, 0, 0], ["Ag", "4i", 0.1011, 0, 0.5161], ["Ag", "4i", 0.3011, 0, 0.6384], ["In", "4i", 0.4235, 0, 0.2007], ["Ga", "4i", 0.2045, 0, 0.087]], "relaxed_in": "r²SCAN", "before_relaxation": {"source": "a calculated one from the Alexandria database", "space_group": "C2/m", "cell": {"a": 14.562, "b": 4.898, "c": 5.018, "beta": 95.1}, "sites": [["Ag", "2a", 0, 0, 0], ["Ag", "4i", 0.1011, 0, 0.5185], ["Ag", "4i", 0.3006, 0, 0.6368], ["In", "4i", 0.4221, 0, 0.1963], ["Ga", "4i", 0.205, 0, 0.0893]]}}, "values": {"formation_energy_eV_per_atom": 0.018, "energy_above_hull_meV_per_atom": 61, "cohesive_energy_eV_per_atom": 2.74, "band_gap_eV": 0.0, "states_at_fermi_level_per_eV_per_atom": 0.3, "unenhanced_sommerfeld_coefficient_mJ_per_K2_per_mol_of_atoms": 0.7, "density_g_per_cm3": 8.75, "volume_Å3_per_atom": 19.15, "magnetic_order": "none", "dimensions_of_bonding": 3, "is_polar": false, "nearest_neighbours_Å": {"Ag–Ga": 2.7, "Ag–In": 2.84, "Ag–Ag": 2.85}, "neighbours": {"Ag1": "4 Ag (2 at 2.85 and 2 at 2.92 Å), 4 In at 2.87 Å and 2 Ga at 2.93 Å", "Ag2": "2 Ga at 2.70 and 3.10 Å, 2 In at 2.84 Å and 6 Ag at 2.85 to 2.93 Å", "Ag3": "4 Ga (1 at 2.73, 2 at 2.78 and 1 at 2.98 Å), 5 Ag (1 at 2.88, 2 at 2.93 and 2 at 3.09 Å) and 2 In at 2.91 and 3.18 Å", "In": "6 Ag at 2.84 to 3.18 Å, 2 In at 3.09 and 3.56 Å and 3 Ga (1 at 3.14 and 2 at 3.29 Å)", "Ga": "7 Ag at 2.70 to 3.10 Å, 2 Ga at 2.91 Å and 3 In (1 at 3.14 and 2 at 3.29 Å) [anticuboctahedron]"}, "lowest_mixture_of_other_formulas": [{"formula": "Ag3In", "space_group": "Pmmn", "share_of_atoms": 0.711, "formation_energy_eV_per_atom": -0.054, "structure_is_by_analogy": true}, {"formula": "Ga", "share_of_atoms": 0.222}, {"formula": "AgIn2", "space_group": "Fm-3m", "share_of_atoms": 0.067, "formation_energy_eV_per_atom": -0.066, "structure_is_by_analogy": true}], "energy_above_that_mixture_meV_per_atom": 61}, "notes_on_the_results": {"notes": ["The AgIn₂ in the mixture lies 19 meV per atom below a measured form, which is in space group I4/mcm (COD 1509415).", "No lower state came from starting with parallel spins."]}, "run_times": {"relaxation_and_ground_state": ["The learned potential PET-MAD, first guess at the structure, which DFT may not use (9 atoms): 10 s on 4 vCPUs (Intel Xeon).", "r²SCAN single point, 2 runs (9 atoms): 9 s (200 k-points, light settings) and 12 s (60 k-points, spin-polarised) on 4 vCPUs (AMD EPYC).", "r²SCAN single point, 3 runs (9 atoms): from 8 s (200 k-points, spin-polarised, light settings) to 11 s (540 k-points) on 16 vCPUs (AMD EPYC), summing to 28 s.", "r²SCAN relaxation, 2 runs (9 atoms): 13 s (240 k-points, 7 steps) and 22 s (540 k-points, 5 steps) on 16 vCPUs (AMD EPYC).", "r²SCAN single point with band energies (9 atoms, 270 k-points, bands at 346 k-points): 14 s on 16 vCPUs (AMD EPYC).", "Together these used 23 vCPU-minutes."]}}